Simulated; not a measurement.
{"formula": "Ba2Ag2NiO2Se2", "space_group": "I4/mmm", "property": "surface energy and band edges", "of": {"face": "(1 0 5)", "termination": "half a plane of O, with Ag at 0.73 Å beneath it as cut"}, "method": {"name": "r²SCAN on a slab, with HSE06 for the band edges that are marked so", "program": "dft", "known_error": "Magnets with a gap are untested, and on ten faces of other crystals ionisation energies were on average 0.8 eV too low in r²SCAN and 0.4 eV off in HSE06, and up to 1.7 and 1.1 too low."}, "notes": ["The slab was started in the crystal's magnetic order, and no other was tried at the face.", "The band edges are the crystal's own, and leave out the face's states in the gap.", "The moments are sizes, for each element's outermost atoms, however deep those lie. Each is within a sphere whose radius is about 0.4 of its atom's shortest bond, so a change in that bond at the face changes the value by that alone.", "The cut leaves half of one plane on each side, and a face that ends in a whole plane can have very different values.", "The slab's atoms weren't shaken in DFT, so any distortion that orders the orbitals at the face may have been missed. In our tests with a U on six faces whose ions have a choice of orbitals, shaking lowered two surface energies, by 12 and 23%.", "The slab is bare and stoichiometric. A learned potential (PET-OMat) chose its cut and starting positions, from which r²SCAN relaxed it, with its middle held. A reconstruction may have been missed.", "The remaining notes are on the crystal's structure and ground state.", "r²SCAN can choose the wrong magnetic order, or give one to a crystal that really has none."], "caution": "Some of these results are doubtful; see the notes after them.", "values": {"surface_energy_J_per_m2": 0.48, "ionisation_energy_eV": 4.08, "electron_affinity_eV": 3.55, "ionisation_energy_hse06_eV": 4.39, "electron_affinity_hse06_eV": 2.87, "gap_at_face_eV": 0.26, "filled_surface_states_above_valence_top_eV": 0.27, "tensile_surface_stress_averaged_over_directions_N_per_m": -0.4, "outer_atoms_move_out_from_slab_middle_A": {"O": -0.48}, "moment_within_spheres_of_topmost_atoms_μB": {"Ni": 1.36}, "their_moment_within_spheres_in_the_crystal_μB": {"Ni": 1.54}}, "structure": {"cell": {"a": 4.218, "c": 20.013}, "sites": [["Ag", "4d", 0, 0.5, 0.25], ["Ba", "4e", 0, 0, 0.4143], ["Ni", "2a", 0, 0, 0], ["O", "4c", 0, 0.5, 0], ["Se", "4e", 0, 0, 0.161]], "relaxed_in": "r²SCAN", "starting_structure": "a calculated one from the Open Quantum Materials Database", "slab": {"atoms": 108, "thickness_A": 17.4, "surface_cell": {"a": 8.44, "b": 14.69, "gamma": 98.3}}}, "ground_state": {"method": "r²SCAN", "program": "dft", "energy_above_hull_meV_per_atom": 62, "magnetic_order": "antiferromagnetic"}, "notes_on_the_results": {"notes": ["Those differ slightly, which adds to the error of any difference between the runs, and can by itself fail a check.", "The cut breaks 6.5 Ba–O (2.72 Å), 6.5 Ba–Se (3.34 Å), 3.3 Ag–Se (2.76 Å) and 1.6 Ni–O (2.11 Å) bonds per nm², besides 3.3 Ag–Ag (2.98 Å) and 3.3 Ni–Se (3.22 Å) contacts, for the two new faces together.", "The remaining notes are on the crystal's structure and ground state.", "Without a U, the gap in r²SCAN of a compound with moments on an open d shell can be several times too narrow."]}, "run_times": {"this_property": ["The learned potential PET-OMat, first guess at the structure, which DFT may not use (18 atoms): 12 s on 4 vCPUs (AMD EPYC).", "The learned potential PET-OMat, screening and relaxations of candidate slabs, 4 runs: from 57 s (at most 96 atoms, 1 face) to 3.7 min (at most 96 atoms, 11 faces) on 16 vCPUs, summing to 9.7 min.", "r²SCAN relaxation in a fixed cell, 10 runs (spin-polarised, cell with vacuum): from 80 s (36 atoms, 16 k-points, 5 steps) to 8.8 min (90 atoms, 6 k-points, 6 steps) on 16 vCPUs (AMD EPYC), summing to 47 min.", "r²SCAN single point, 20 runs (spin-polarised): from 23 s (36 atoms, 9 k-points, cell with vacuum) to 17 min (90 atoms, 12 k-points, cell with vacuum) on 16 vCPUs, summing to 81 min.", "r²SCAN single point, 2 runs (90 atoms, 35 k-points, spin-polarised, cell with vacuum): 20 to 21 min each on 32 vCPUs (AMD EPYC).", "r²SCAN single point with band energies, 5 runs (spin-polarised): from 23 s (18 atoms, 75 k-points, bands at 1 k-point) to 12 min (108 atoms, 8 k-points, bands at 17 k-points, cell with vacuum) on 16 vCPUs, summing to 30 min.", "r²SCAN single point with band energies (18 atoms, 36 k-points, bands at 1 k-point, spin-polarised): 22 s on 4 vCPUs (AMD EPYC).", "HSE06 single point with band energies (18 atoms, 36 k-points, bands at 2 k-points, spin-polarised): 96 s on 16 vCPUs (AMD EPYC).", "HSE06 single point, 2 runs (4 k-points, spin-polarised, cell with vacuum): 9.4 min (54 atoms) and 23 min (72 atoms) on 16 vCPUs (AMD EPYC).", "HSE06 single point, with its SCF unconverged, 2 runs (36 atoms, 9 k-points, spin-polarised, cell with vacuum): 7.6 to 11 min each on 16 vCPUs (AMD EPYC).", "HSE06 single point, with its SCF unconverged (54 atoms, 4 k-points, spin-polarised, cell with vacuum): 22 min on 32 vCPUs (AMD EPYC).", "HSE06 single point, 2 runs (36 atoms, 9 k-points, spin-polarised, cell with vacuum): 2.1 to 2.3 h each on 16 vCPUs (AMD EPYC).", "HSE06 single point (54 atoms, 4 k-points, spin-polarised, cell with vacuum): 4.3 h on 32 vCPUs (AMD EPYC).", "r²SCAN single point, 2 runs (spin-polarised, cell with vacuum): 74 s (54 atoms, 4 k-points) and 8.4 min (90 atoms, 12 k-points) on 16 vCPUs (AMD EPYC).", "r²SCAN single point with band energies (90 atoms, 12 k-points, bands at 17 k-points, spin-polarised, cell with vacuum): 14 min on 16 vCPUs (AMD EPYC).", "Together these used 307 vCPU-hours.", "These runs were for 6 cuts of its faces together."]}}